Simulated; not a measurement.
{"formula": "KSmP2S6", "space_group": "P2_1", "property": "Pockels effect", "method": {"name": "r²SCAN perturbation theory for χ⁽²⁾, the Raman tensors, the Born charges and the vibrations at Γ, in a clamped cell at 0 K and at low optical frequency", "program": "Our DFT code, with our own scripts for combining those by Veithen, Gonze and Ghosez's formula", "known_error": "In our tests on ten bulk crystals with gaps over 1.5 eV in r²SCAN, a main entry was typically 16% from the measured one and 0.6 to 1.3 times it, but three or four times off against films of AlN and GaN, and other entries were rougher."}, "notes": ["r is in Voigt's notation, with x along a, y along b and z normal to both. Symmetry gives the entries that aren't listed, and all change sign in the inverted crystal.", "Each largest value is over all polarisations of the light and directions of the field. The field's sense, which isn't given, is the one that makes r positive, and its parts' signs follow that.", "A field E changes the refractive index n by −n³rE/2.", "The electrons' and the ions' parts are given for the six largest entries only.", "The tests that give the known error had no compound of Sm.", "The remaining notes are on the crystal's structure and ground state.", "Sm is calculated as trivalent, with its 4f electrons held in the core, so their moment and levels are left out. Its PAW file is pslibrary's, regenerated with an added f projector that was set by agreement with VASP.", "Sm's empty 4f level may really lie below the conduction band, and narrow the gap.", "The gap in r²SCAN is usually too narrow, unless a real 4f level lies inside it."], "values": {"largest_r_pm_per_V": 1.4, "largest_n3r_pm_per_V": 14.7, "largest_n3r_over_the_permittivity_along_the_field_pm_per_V": 1.77, "of_the_largest_r": {"light_polarised": "at θ = 81° from z and φ = 137° from x", "field": "at θ = 87° from z and φ = −52° from x", "electrons_part_pm_per_V": 0.73, "ions_part_pm_per_V": 0.67, "clamped_permittivity_along_the_field": 8.35}, "r_pm_per_V": {"r12": 1.17, "r22": 1.04, "r61": 0.78, "r41": -0.47, "r32": -0.46, "r43": -0.24, "r52": -0.13, "r63": 0.02}, "electrons_parts_pm_per_V": {"r12": 0.3, "r22": 1.08, "r61": 0.3, "r41": -0.16, "r32": -0.14, "r43": -0.13}, "ions_parts_pm_per_V": {"r12": 0.87, "r22": -0.04, "r61": 0.48, "r41": -0.3, "r32": -0.32, "r43": -0.11}, "refractive_indices_for_light_polarised": {"at θ = 6° from z and φ = 180° from x": 2.112, "along b": 2.187, "at θ = 84° from z and φ = 0° from x": 2.204}}, "structure": {"cell": {"a": 6.544, "b": 7.438, "c": 10.055, "beta": 92.9}, "sites": [["K", "2a", 0.1908, 0, 0.5008], ["Sm", "2a", 0.2866, 0.2254, 0.9972], ["P", "2a", 0.1729, 0.714, 0.8298], ["P", "2a", 0.3002, 0.4917, 0.7098], ["S", "2a", 0.0953, 0.2999, 0.2512], ["S", "2a", 0.0974, 0.2919, 0.7318], ["S", "2a", 0.1344, 0.5992, 0.0124], ["S", "2a", 0.3322, 0.5789, 0.5268], ["S", "2a", 0.3986, 0.9059, 0.8344], ["S", "2a", 0.4445, 0.923, 0.1728]], "relaxed_in": "r²SCAN", "starting_structure": "a calculated one from the Open Quantum Materials Database"}, "ground_state": {"method": "r²SCAN", "program": "our DFT code", "energy_above_hull_meV_per_atom": 0, "magnetic_order_without_4f_moments": "none"}, "notes_on_the_results": {"notes": ["The electrons' response keeps r²SCAN's own gap, which is about 2.9 eV on its k-mesh, though a mesh can miss the band edges. The cell is clamped, as above its acoustic resonances, so the part that a piezoelectric strain adds is left out.", "The product n³r is largest for about the same light and field as r.", "The ratio of n³r to the clamped permittivity along the field is largest for about the same light and field as r."]}, "run_times": {"this_property": ["Our DFT code, r²SCAN DFPT Raman tensors and χ⁽²⁾ with their ground state (20 atoms, 36 k-points, 144-point k-mesh for the field's response in a reduced basis): 16 min on 16 vCPUs (AMD EPYC).", "Our DFT code, r²SCAN DFPT Γ-point phonons, permittivity and Born charges with their ground state (20 atoms, 36 k-points, 144-point k-mesh for the field's response in a reduced basis): 12 min on 16 vCPUs (AMD EPYC).", "Together these used 7.6 vCPU-hours."]}}